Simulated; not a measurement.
{"formula": "Pd7AgSe2", "space_group": "I4/mmm", "property": "relaxed structure and formation energy", "method": {"name": "r²SCAN", "program": "dft", "known_error": "On compounds other than oxides and halides in our tests, it missed measured formation enthalpies by 0.06 eV per atom and volumes by 1.6% on average. Its competing phases and elements may have used any of our builds. Put on one zero, their energies agreed within 0.13 meV per atom in nine of ten, but about one magnetic run in fifty ended in another state."}, "notes": ["A learned potential took the relaxation's first steps, and DFT finished it. No distortion of lower symmetry was looked for, except any that an order of spins or orbitals brings, so the crystal may be unstable against one.", "The hull is built from a list of measured and predicted phases of these elements, in the same method. Most of those were relaxed by a learned potential and then loosely by DFT, which in a few left the potential's cell as it was.", "In our tests the cohesive energies of 22 transition metals missed by 0.4 eV per atom on average, and a compound carries its elements' errors in proportion.", "The states at the Fermi level are averaged over about 0.1 eV.", "A label such as Pd1 counts that element's sites, in the structure's order.", "The formation energy is relative to fcc Pd (ferromagnetic in r²SCAN, unlike the real metal; the moments lower that metal by about 10 meV per Pd atom), fcc Ag and trigonal Se.", "Our list of phases has no other structure of this formula, so none was compared."], "values": {"formation_energy_eV_per_atom": -0.124, "energy_above_hull_meV_per_atom": 62, "cohesive_energy_eV_per_atom": 3.79, "band_gap_eV": 0.0, "states_at_fermi_level_per_eV_per_atom": 0.68, "unenhanced_sommerfeld_coefficient_mJ_per_K2_per_mol_of_atoms": 1.6, "density_g_per_cm3": 10.04, "volume_Å3_per_atom": 16.72, "magnetic_order": "none", "dimensions_of_bonding": 3, "is_polar": false, "nearest_neighbours_Å": {"Pd–Se": 2.51, "Pd–Ag": 2.83, "Pd–Pd": 2.83}, "neighbours": {"Pd1": "8 Pd at 2.83 Å and 4 Ag at 2.85 Å [cuboctahedron]", "Pd2": "4 Se at 2.61 Å and 6 Pd (4 at 2.85 and 2 at 3.17 Å) [PdSe₄ tetrahedron, angles 101 to 114°]", "Pd3": "2 Se at 2.51 Å (107° apart), 7 Pd (2 at 2.83, 4 at 2.85 and 1 at 3.17 Å) and 2 Ag at 2.83 Å", "Ag": "12 Pd (8 at 2.83 and 4 at 2.85 Å) [cuboctahedron]", "Se": "8 Pd (4 at 2.51 and 4 at 2.61 Å) [SePd₈ cube]"}, "lowest_mixture_of_other_formulas": [{"formula": "Pd4Se", "space_group": "P-42_1c", "share_of_atoms": 0.556, "formation_energy_eV_per_atom": -0.174, "structure_is_from": "the Materials Project"}, {"formula": "Pd7Se4", "space_group": "P2_12_12", "share_of_atoms": 0.244, "formation_energy_eV_per_atom": -0.302, "structure_is_from": "the Materials Project"}, {"formula": "PdAg", "space_group": "R-3m", "share_of_atoms": 0.2, "formation_energy_eV_per_atom": -0.076, "structure_is_from": "the Materials Project"}], "energy_above_that_mixture_meV_per_atom": 62}, "structure": {"cell": {"a": 4.028, "c": 20.608}, "sites": [["Pd", "2a", 0, 0, 0], ["Pd", "4d", 0, 0.5, 0.25], ["Pd", "8g", 0, 0.5, 0.0963], ["Ag", "2b", 0, 0, 0.5], ["Se", "4e", 0, 0, 0.1691]], "relaxed_in": "r²SCAN", "before_relaxation": {"source": "a calculated one from the Alexandria database", "space_group": "I4/mmm", "cell": {"a": 4.077, "c": 20.673}, "sites": [["Pd", "2a", 0, 0, 0], ["Pd", "4d", 0, 0.5, 0.25], ["Pd", "8g", 0, 0.5, 0.0969], ["Ag", "2b", 0, 0, 0.5], ["Se", "4e", 0, 0, 0.1695]]}}, "notes_on_the_results": {"notes": ["Through its 4 Se, Pd2 shares edges with 6 Pd, and corners with 16 Pd (Pd–Se–Pd 101 to 177°). Through its 2 Se, Pd3 shares an edge with 1 Pd, and corners with 12 Pd (Pd–Se–Pd 69 to 177°). That count leaves out Ag.", "No lower state came from starting with parallel spins."]}, "run_times": {"relaxation_and_ground_state": ["The learned potential PET-MAD, first guess at the structure, which DFT may not use (10 atoms): 11 s on 4 vCPUs (AMD EPYC).", "r²SCAN single point, 5 runs (10 atoms): from 8 s (243 k-points, light settings) to 25 s (243 k-points, spin-polarised, light settings) on 4 vCPUs, summing to 76 s.", "r²SCAN relaxation (10 atoms, 243 k-points, 7 steps): 9 s on 16 vCPUs (AMD EPYC).", "r²SCAN single point with band energies (10 atoms, 256 k-points, bands at 157 k-points): 11 s on 16 vCPUs (AMD EPYC).", "Together these used 11 vCPU-minutes."]}}